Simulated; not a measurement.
{"material": "amorphous Fe₅₀Co₃₁B₁₃C₆", "nominal_atomic_percent": {"B": 13.0, "C": 6.0, "Co": 31.0, "Fe": 50.0}, "how_its_cells_were_made": "The learned potential PET-OMat-S 1.0 cooled 4 melts of about 100 atoms (starting temperature 2500 to 3000 K) at 69 to 83 K/ps, with its pressure corrected to DFT's, to 45% of their starting temperature, and then to 300 K in a few ps. VASP, in r²SCAN at one k-point, with collinear spin from a ferromagnetic start, then relaxed each glass's atoms and volume at 0 K. So fast a quench leaves more disorder than a real glass has, and the composition may really crystallise or unmix.", "cell": "Number 4 of 4. One cell's values scatter about the glass's.", "atoms_in_the_cell": {"B": 13, "C": 6, "Co": 31, "Fe": 50}, "structure": {"method": "A learned potential's quench, relaxed in r²SCAN by VASP.", "cubic_cell_side_angstrom": 10.141, "positions_angstrom": {"B": [[2.82, 0.86, 6.66], [7.8, 1.07, 2.24], [1.33, 5.02, 6.91], [1.35, 5.1, 0.86], [3.9, 3.92, 5.39], [8.35, 2.71, 1.73], [9.24, 4.73, 9.37], [5.15, 9.9, 0.07], [1.15, 1.35, 2.7], [4.08, 4.82, 3.88], [5.46, 1.54, 3.55], [6.31, 5.9, 0.38], [0.54, 2.04, 9.78]], "C": [[4.94, 6.47, 7.21], [7.11, 2.82, 5.71], [7.77, 8.19, 3.21], [4.68, 8.43, 9.8], [3.13, 7.56, 2.27], [7.49, 7.99, 8.25]], "Co": [[9.37, 8.03, 7.55], [3.04, 5.36, 2.24], [5.18, 5.65, 5.42], [9.26, 0.19, 6.38], [2.64, 9.55, 5.09], [5.45, 5.44, 8.76], [5.93, 8.16, 5.33], [7.6, 4.41, 0.62], [9.52, 8.23, 0.28], [1.26, 9.84, 7.2], [6.0, 0.41, 8.48], [4.6, 9.79, 6.53], [6.11, 2.9, 9.28], [8.79, 2.67, 9.41], [5.73, 0.31, 1.91], [4.27, 1.59, 0.24], [7.21, 6.46, 4.16], [4.88, 4.27, 0.64], [7.12, 10.0, 3.91], [3.5, 9.14, 1.16], [9.73, 1.17, 1.25], [7.59, 4.37, 8.13], [5.95, 8.21, 2.64], [7.26, 9.41, 6.97], [8.96, 2.26, 5.49], [8.15, 9.36, 1.74], [7.59, 2.32, 3.75], [3.7, 3.52, 8.87], [9.53, 5.35, 7.35], [2.4, 5.39, 5.06], [2.17, 3.24, 3.81]], "Fe": [[9.76, 6.29, 5.18], [2.41, 3.1, 6.6], [3.53, 9.81, 8.65], [5.78, 5.29, 2.55], [5.62, 3.7, 6.84], [3.9, 1.8, 5.05], [8.07, 6.48, 9.26], [7.1, 6.54, 6.84], [4.61, 6.94, 0.93], [0.75, 6.34, 9.01], [7.61, 1.87, 7.55], [9.62, 5.98, 1.0], [0.77, 5.19, 2.98], [6.3, 2.7, 1.79], [0.47, 8.8, 5.14], [3.2, 0.98, 2.7], [3.7, 7.63, 6.05], [3.32, 7.34, 8.65], [7.27, 1.03, 0.15], [6.73, 8.47, 10.09], [4.67, 9.69, 4.01], [0.38, 3.94, 5.36], [1.64, 7.21, 1.14], [1.9, 7.31, 3.88], [2.16, 1.59, 8.63], [3.36, 5.23, 7.3], [3.0, 5.42, 9.93], [1.39, 9.4, 2.7], [1.19, 1.33, 5.06], [10.02, 3.66, 0.99], [8.38, 4.69, 3.01], [8.35, 8.33, 5.12], [1.17, 3.96, 8.87], [6.19, 1.14, 5.65], [4.17, 3.12, 2.6], [0.09, 2.18, 7.46], [9.5, 0.31, 3.66], [1.77, 0.52, 0.59], [1.36, 8.76, 9.25], [5.54, 8.06, 8.02], [9.51, 0.19, 8.98], [4.46, 1.8, 7.6], [9.99, 2.78, 3.23], [4.31, 7.0, 3.68], [9.66, 7.53, 2.99], [7.92, 4.55, 5.58], [7.57, 6.85, 1.66], [5.73, 3.51, 4.35], [2.25, 3.04, 0.96], [1.41, 7.21, 6.8]]}}, "density": {"method": "The volume that VASP's r²SCAN gave after the learned potential's quench.", "known_error": "Against 31 measured amorphous metals it was 3% high on average, and its root-mean-square error in a change was 9%.", "g_per_cm3": 7.69}}